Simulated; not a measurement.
{"formula": "TiNb14Mo", "space_group": "Cmmm", "property": "relaxed structure and formation energy", "method": {"name": "r²SCAN", "program": "dft", "known_error": "On alloys and other crystals with few anions or none in our tests, it missed measured formation enthalpies by 0.05 eV per atom and volumes by 1.5% on average. Its competing phases and elements may have used any of our builds. Put on one zero, their energies agreed within 0.13 meV per atom in nine of ten, but about one magnetic run in fifty ended in another state."}, "notes": ["A learned potential took the relaxation's first steps, and DFT finished it. No distortion of lower symmetry was looked for, except any that an order of spins or orbitals brings, so the crystal may be unstable against one.", "The hull is built from a list of measured and predicted phases of these elements, in the same method. Most of those were relaxed by a learned potential and then loosely by DFT, which in a few left the potential's cell as it was.", "In our tests the cohesive energies of 22 transition metals missed by 0.4 eV per atom on average, and a compound carries its elements' errors in proportion.", "The states at the Fermi level are averaged over about 0.1 eV.", "A label such as Nb1 counts that element's sites, in the structure's order.", "The formation energy is relative to ω-Ti (lower in r²SCAN than its usual form), bcc Nb and bcc Mo.", "Our list of phases has no other structure of this formula, so none was compared."], "caution": "Some of these results are doubtful; see the notes after them.", "values": {"formation_energy_eV_per_atom": -0.007, "energy_above_hull_meV_per_atom": 11, "cohesive_energy_eV_per_atom": 6.28, "band_gap_eV": 0.0, "states_at_fermi_level_per_eV_per_atom": 1.29, "unenhanced_sommerfeld_coefficient_mJ_per_K2_per_mol_of_atoms": 3.04, "density_g_per_cm3": 8.43, "volume_Å3_per_atom": 17.78, "magnetic_order": "antiferromagnetic", "kind_of_order_is_decided_in_this_method": false, "net_moment_μB_per_formula_unit": 0.0, "dimensions_of_bonding": 3, "is_polar": false, "nearest_neighbours_Å": {"Nb–Mo": 2.78, "Nb–Nb": 2.83, "Ti–Nb": 2.83}, "neighbours": {"Ti": "12 Nb (4 at 2.83, 4 at 2.85 and 4 at 3.24 Å) and 2 Mo at 3.29 Å", "Nb1, Nb2 and Nb4": "14 Nb (8 at 2.85 to 2.92 and 6 at 3.28 to 3.34 Å)", "Nb3": "10 Nb (4 at 2.83, 4 at 3.25 and 2 at 3.29 Å), 2 Ti at 2.85 Å and 2 Mo at 2.85 Å", "Nb5": "12 Nb (8 at 2.83 to 2.87 and 4 at 3.28 to 3.34 Å), 1 Ti at 3.24 Å and 1 Mo at 3.29 Å", "Nb6": "1 Mo at 2.78 Å, 1 Ti at 2.83 Å and 12 Nb at 2.84 to 3.39 Å", "Mo": "12 Nb (4 at 2.78, 4 at 2.85 and 4 at 3.29 Å) and 2 Ti at 3.29 Å"}, "lowest_mixture_of_other_formulas": [{"formula": "Nb", "share_of_atoms": 0.75}, {"formula": "Nb2Mo", "space_group": "I4/mmm", "share_of_atoms": 0.188, "formation_energy_eV_per_atom": -0.1, "structure_is_from": "Alexandria"}, {"formula": "Ti", "share_of_atoms": 0.062}], "energy_above_that_mixture_meV_per_atom": 11}, "structure": {"cell": {"a": 6.589, "b": 9.285, "c": 9.299}, "sites": [["Ti", "2a", 0, 0, 0], ["Nb", "2c", 0.5, 0, 0.5], ["Nb", "2d", 0, 0, 0.5], ["Nb", "4e", 0.25, 0.25, 0], ["Nb", "4f", 0.25, 0.25, 0.5], ["Nb", "8n", 0, 0.2455, 0.2469], ["Nb", "8o", 0.2569, 0, 0.2445], ["Mo", "2b", 0.5, 0, 0]], "relaxed_in": "r²SCAN", "before_relaxation": {"source": "a calculated one from the Alexandria database", "space_group": "Cmmm", "cell": {"a": 6.597, "b": 9.343, "c": 9.333}, "sites": [["Ti", "2a", 0, 0, 0], ["Nb", "2c", 0.5, 0, 0.5], ["Nb", "2d", 0, 0, 0.5], ["Nb", "4e", 0.25, 0.25, 0], ["Nb", "4f", 0.25, 0.25, 0.5], ["Nb", "8n", 0, 0.2457, 0.247], ["Nb", "8o", 0.2569, 0, 0.2444], ["Mo", "2b", 0.5, 0, 0]]}}, "notes_on_the_results": {"notes": ["The relaxed crystal is itself among the listed phases, one from Alexandria.", "The magnetic order is undecided, since the lowest states are too close to rank with confidence. DFT often gives a metal weak moments that the real one lacks, so this one's may not be real."]}, "run_times": {"relaxation_and_ground_state": ["The learned potential PET-MAD, first guess at the structure, which DFT may not use (16 atoms): 16 s on 4 vCPUs (AMD EPYC).", "r²SCAN single point, 2 runs (16 atoms): 16 s (108 k-points, light settings) and 20 s (32 k-points, spin-polarised) on 4 vCPUs (AMD EPYC).", "r²SCAN single point, 8 runs (spin-polarised): from 10 s (16 atoms, 108 k-points, light settings) to 2.4 min (32 atoms, 400 k-points) on 16 vCPUs, summing to 6.8 min.", "r²SCAN relaxation, 3 runs (spin-polarised): from 33 s (16 atoms, 144 k-points, 6 steps) to 2.7 min (32 atoms, 400 k-points, 4 steps) on 16 vCPUs (AMD EPYC), summing to 5.0 min.", "r²SCAN single point, 2 runs (32 atoms, spin-polarised, light settings): 2.0 min (72 k-points) and 3.0 min (54 k-points) on 16 vCPUs.", "r²SCAN single point with band energies (32 atoms, 400 k-points, bands at 94 k-points, spin-polarised): 2.9 min on 16 vCPUs (AMD EPYC).", "Together these used 5.3 vCPU-hours."]}}